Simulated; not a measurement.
{"formula": "BaSr7Fe8O24", "space_group": "Pm-3m", "property": "magnetic ground state among collinear orders", "method": {"name": "r²SCAN+U (U = 2.5 eV on Fe)", "program": "dft", "known_error": "On oxides and halides with a U in our tests, it told rightly whether a magnet has a net moment or is an antiferromagnet in 158 of 184, missed measured ordered moments by 0.3 μB on average, and gave an order to 10 of 11 that really have none. Its competing phases and elements may have used any of our builds. Put on one zero, their energies agreed within 0.13 meV per atom in nine of ten, but about one magnetic run in fifty ended in another state."}, "notes": ["The moments are spins alone, and a site's is that within a sphere whose radius is about 0.4 of its atom's shortest bond.", "A label such as O1 counts that element's sites, in the structure's order.", "The polarisation is averaged over about 0.1 eV."], "caution": "Some of these results are doubtful; see the notes after them.", "structure": {"cell": {"a": 7.729}, "sites": [["Ba", "1a", 0, 0, 0], ["Sr", "1b", 0.5, 0.5, 0.5], ["Sr", "3c", 0, 0.5, 0.5], ["Sr", "3d", 0.5, 0, 0], ["Fe", "8g", 0.2512, 0.2512, 0.2512], ["O", "12i", 0, 0.254, 0.254], ["O", "12j", 0.5, 0.251, 0.251]], "relaxed_in": "r²SCAN+U (U = 2.5 eV on Fe)", "starting_structure": "a calculated one from the Materials Project"}, "values": {"magnetic_order": "ferromagnetic", "kind_of_order_is_decided_in_this_method": true, "net_moment_μB_per_formula_unit": 32.01, "magnetisation_T": 0.81, "site_moments_μB": {"Fe": 3.5, "O1": 0.06, "O2": 0.05}, "spin_polarisation_at_fermi_level_percent": 93, "whole_band_gap_of_the_insulating_spin_eV": 1.08, "list_of_orders": [{"order": "parallel spins", "energy_meV_per_magnetic_atom": 0}, {"order": "spins opposed in none of the Fe–Fe pairs at 3.85 Å and 1/3 at 3.88 Å", "energy_meV_per_magnetic_atom": 29}, {"order": "spins opposed in 1/3 of the Fe–Fe pairs at 3.85 Å and none at 3.88 Å", "energy_meV_per_magnetic_atom": 33}, {"order": "spins opposed in none of the Fe–Fe pairs at 3.85 Å and 2/3 at 3.88 Å", "energy_meV_per_magnetic_atom": 63}, {"order": "spins opposed in all of the Fe–Fe pairs at 3.85 Å and all at 3.88 Å", "energy_meV_per_magnetic_atom": 379}]}, "ground_state": {"method": "r²SCAN+U", "program": "dft", "energy_above_hull_meV_per_atom": 8}, "notes_on_the_results": {"notes": ["By their coarse meshes of k-points, the list's energies can be several meV off.", "The pairs that O bridges at over 140° are Fe–O–Fe at 3.85 Å (180°) and 3.88 Å (178°).", "This is the lowest state found from 21 collinear starts. The list's distances and energies, per Fe, are from rougher runs with fewer k-points, on the structure relaxed from parallel spins. With the two compared states relaxed and with the full k-points, the best other state lies 26 meV per Fe higher. The best other state turns over less often than the simplest orders do, as with two layers up and two down, or unevenly, as with one spin in four. Against parallel spins, the lowest of the simplest lies at +97 meV per Fe with the full k-points. The list leaves out further states, from +69 up.", "The Fe ions lie on a symmetry axis and, by a rough count from the net moment, may have their d level partly filled, and no run started from a Jahn–Teller distortion that alternates from ion to ion. So r²SCAN+U could have missed a gap that needs such a distortion, or an order of the orbitals or charges.", "The electrons with a U may settle in several states, and this is the lowest that a search found in this cell.", "It is a half-metal, with its gap in the minority spin. The polarisation's average reaches an edge of that gap, so the polarisation isn't a half-metal's 100% in the other spin, and the crystal may only be near one.", "The crystal comes out as a metal with its U, which suits insulators: a U favours moments, and an order of charges or orbitals that would open a gap can be missed."]}}